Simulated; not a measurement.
{"material": "Zn(0001) on ThO₂(111) (fluorite structure)", "family": "metal films on oxides and halides", "design": {"metal": "Zn(0001)", "substrate": "ThO2(111)"}, "interface": "Zn(0001) on ThO₂(111) (fluorite structure)", "metal_structure": "hcp", "model": "A clean film on a clean face, at 0 K. It is strained to a common cell with at least six of its atoms to a layer, and never to a smaller one or a multiple of that, even where the two lattices match, so it usually meets the face at many different sites. The work of adhesion is the work to part them, or twice the metal's surface energy if that is less. The contact angle follows from it by the Young–Dupré equation.", "method": "r²SCAN+rVV10 with PAW at 450 eV, in the DFT code. The learned potential PET-MAD searched for the face's reconstruction and the film's placing, and DFT relaxed the lowest that it found, with the ceramic's lower half held and the film's outer layers rigid. There is no dipole correction. Each material's crystal and surface energy, and an insulator's band edges, were calculated once beforehand, and aren't among this design's timed runs.", "check_against_measurements": {"summary": "The work of adhesion was compared with published wetting, mostly read at second hand (Harding 1970, Ogino 1973, Li 1992, Gladkikh 2015, and others). Nearly all is of liquid drops, whose works were divided by 0.78, the median ratio of the liquids' measured tensions to the calculated surface energies. On 46 pairs, changes were 0.73 J/m² off, against 0.84 for predicting none, but changes of substrate alone were no better than predicting none, and Fe, Co and Ni on silica came out about 1 J/m² too low. So the least change is supported only for a change of metal. A single contact angle, fitted to all pairs, does better, at 0.60. Pairs that reacted in the laboratory were left out, though some are allowed here, such as Ti on MgO. The angle was not scored, and the height and the barrier are unchecked. Three pairs that were found later, on Y₂O₃ and BaTiO₃, were missed by 0.4 to 0.6 J/m², and leave those figures nearly as they are. Only 16 of the listed crystals were compared, so the rest are unchecked, as are films of Sb, Bi and compounds.", "properties": {"work of adhesion": {"bar": "missed, with an error in a change of 0.73 J/m² where at most 0.45 was allowed, and 73% of signs right where 80% were needed", "least_change_taken_as_resolved": "0.8 J/m²"}}, "failed": {"a work of adhesion's change between two substrates": "an error in a change of 0.68 J/m², against a bar of 0.45 and 0.60 for predicting no change"}}, "work_of_adhesion_J_per_m2": 0.72, "work_to_part_J_per_m2": 0.72, "work_to_part_before_sides_relax_J_per_m2": 0.95, "work_to_part_by_PET_MAD_J_per_m2": 0.41, "given_back_as_sides_relax_J_per_m2": {"film": 0.2, "ceramic": 0.04}, "contact_angle_degrees": 76, "metal_surface_energy_J_per_m2": 0.58, "ceramic_surface_energy_mean_of_both_faces_J_per_m2": 1.17, "first_layer_above_highest_ceramic_atom_angstrom": 2.53, "first_layer_to_nearest_ceramic_atom": {"Zn–O": {"least_angstrom": 2.17, "mean_angstrom": 2.98, "film_atoms": 9, "film_atoms_near_the_least": 3, "near_means_within_angstrom": 0.35}, "Zn–Th": {"least_angstrom": 3.5, "mean_angstrom": 3.65, "film_atoms": 9, "film_atoms_near_the_least": 7, "near_means_within_angstrom": 0.35}}, "in_the_top_angstrom_of_a_cell_of_the_bare_face": "1 O and 1 Th", "area_angstrom2": 54.1, "film_principal_strains": [0.0062, 0.0062], "angle_as_laid_between_film_shortest_in_plane_bond_and_face_shortest_repeat_degrees": 0.0, "k_mesh": [4, 4, 1], "electron_barrier_with_HSE06_edges_eV": 2.32, "ceramic_HSE06_gap_on_its_mesh_eV": 6.26, "barrier_range_over_the_middle_atoms_eV": 0.17, "barrier_definition": "The bulk's HSE06 conduction edge, lined up on the electrostatic potential at the slab's middle atoms, less the slab's r²SCAN+rVV10 Fermi level. The range is the span of those atoms' line-ups. That span is between single sites of a thin, relaxed slab, and isn't the mean's error. In 173 test designs the innermost atoms alone moved the mean by at most about 0.25 eV.", "bulk_HSE06_and_r2SCAN_edges_seconds_on_16_CPUs": 8, "structure_relaxed_by_PET_MAD": {"cell_angstrom": [[3.951, 6.842, 0.0], [-7.901, 0.0, 0.0], [0.0, 0.0, 28.759]], "elements": ["O", "O", "O", "O", "Th", "Th", "Th", "Th", "O", "O", "O", "O", "O", "O", "O", "O", "Th", "Th", "Th", "Th", "O", "O", "O", "O", "O", "O", "O", "O", "Th", "Th", "Th", "Th", "O", "O", "O", "O", "Zn", "Zn", "Zn", "Zn", "Zn", "Zn", "Zn", "Zn", "Zn", "Zn", "Zn", "Zn", "Zn", "Zn", "Zn", "Zn", "Zn", "Zn", "Zn", "Zn", "Zn", "Zn", "Zn", "Zn", "Zn", "Zn", "Zn", "Zn", "Zn", "Zn", "Zn", "Zn", "Zn", "Zn", "Zn", "Zn"], "positions_angstrom": [[-0.001, 2.282, 5.5], [1.974, 5.703, 5.5], [-3.952, 2.282, 5.5], [-1.977, 5.703, 5.5], [-1.977, 1.142, 6.263], [-0.002, 4.563, 6.263], [-5.928, 1.142, 6.263], [-3.953, 4.563, 6.263], [-0.001, 6.842, 7.082], [-1.977, 3.421, 7.082], [3.949, 6.842, 7.082], [1.974, 3.421, 7.082], [-1.975, 1.14, 8.637], [-0.0, 4.561, 8.637], [-5.926, 1.14, 8.637], [-3.951, 4.561, 8.637], [-3.95, 0.0, 9.46], [-1.975, 3.421, 9.46], [0.0, 0.0, 9.46], [1.975, 3.421, 9.46], [-0.002, 2.294, 10.301], [1.963, 5.696, 10.301], [-3.954, 2.281, 10.284], [-1.965, 5.696, 10.301], [-3.95, 0.063, 11.854], [-2.034, 3.387, 11.854], [-7.904, -0.001, 11.823], [-5.873, 3.391, 11.854], [-0.002, 2.291, 12.678], [1.967, 5.7, 12.678], [-3.953, 2.282, 12.71], [-1.971, 5.7, 12.677], [-1.94, 1.116, 13.434], [-0.007, 4.559, 13.236], [-5.967, 1.119, 13.426], [-3.955, 4.605, 13.429], [-9.215, 9.882, 16.266], [-3.942, 9.832, 16.208], [-10.46, 7.64, 15.503], [-6.572, 9.887, 16.266], [-5.337, 7.642, 15.501], [-7.897, 12.078, 15.502], [-7.898, 7.591, 16.262], [-2.586, 12.183, 16.204], [-5.297, 12.182, 16.196], [-2.609, 10.63, 18.529], [-5.253, 10.629, 18.527], [-3.927, 8.324, 18.536], [-7.881, 10.663, 18.531], [-6.53, 8.331, 18.508], [-1.272, 12.925, 18.535], [-9.223, 8.336, 18.528], [-3.93, 12.919, 18.527], [-6.584, 12.925, 18.543], [-9.194, 9.871, 20.888], [-3.926, 9.871, 20.888], [-10.511, 7.59, 20.888], [-6.56, 9.871, 20.888], [-5.243, 7.59, 20.888], [-7.877, 12.152, 20.888], [-7.877, 7.59, 20.888], [-2.61, 12.152, 20.888], [-5.243, 12.152, 20.888], [-2.61, 10.631, 23.258], [-5.243, 10.631, 23.258], [-3.926, 8.35, 23.258], [-7.877, 10.631, 23.258], [-6.56, 8.35, 23.258], [-1.293, 12.912, 23.258], [-9.194, 8.35, 23.258], [-3.926, 12.912, 23.258], [-6.56, 12.912, 23.258]]}, "structure_relaxed_by_DFT": {"cell_angstrom": [[3.951, 6.842, 0.0], [-7.901, 0.0, 0.0], [0.0, 0.0, 28.759]], "elements": ["O", "O", "O", "O", "Th", "Th", "Th", "Th", "O", "O", "O", "O", "O", "O", "O", "O", "Th", "Th", "Th", "Th", "O", "O", "O", "O", "O", "O", "O", "O", "Th", "Th", "Th", "Th", "O", "O", "O", "O", "Zn", "Zn", "Zn", "Zn", "Zn", "Zn", "Zn", "Zn", "Zn", "Zn", "Zn", "Zn", "Zn", "Zn", "Zn", "Zn", "Zn", "Zn", "Zn", "Zn", "Zn", "Zn", "Zn", "Zn", "Zn", "Zn", "Zn", "Zn", "Zn", "Zn", "Zn", "Zn", "Zn", "Zn", "Zn", "Zn"], "positions_angstrom": [[-0.001, 2.282, 5.5], [1.974, 5.703, 5.5], [-3.952, 2.282, 5.5], [-1.977, 5.703, 5.5], [-1.977, 1.142, 6.263], [-0.002, 4.563, 6.263], [-5.928, 1.142, 6.263], [-3.953, 4.563, 6.263], [-0.001, 6.842, 7.082], [-1.977, 3.421, 7.082], [3.949, 6.842, 7.082], [1.974, 3.421, 7.082], [-1.975, 1.14, 8.637], [-0.0, 4.561, 8.637], [-5.926, 1.14, 8.637], [-3.951, 4.561, 8.637], [-3.95, 0.0, 9.46], [-1.975, 3.421, 9.46], [0.0, 0.0, 9.46], [1.975, 3.421, 9.46], [0.001, 2.294, 10.285], [1.963, 5.694, 10.284], [-3.95, 2.28, 10.276], [-1.962, 5.695, 10.284], [-3.947, 0.051, 11.86], [-2.019, 3.394, 11.86], [-7.9, -0.001, 11.828], [-5.879, 3.396, 11.861], [0.001, 2.295, 12.658], [1.963, 5.693, 12.658], [-3.949, 2.279, 12.688], [-1.96, 5.692, 12.657], [-1.94, 1.122, 13.439], [0.001, 4.561, 13.254], [-5.954, 1.121, 13.433], [-3.946, 4.597, 13.437], [-9.208, 9.878, 16.221], [-3.937, 9.827, 16.185], [-10.463, 7.631, 15.504], [-6.568, 9.879, 16.226], [-5.317, 7.631, 15.511], [-7.89, 12.086, 15.507], [-7.889, 7.59, 16.219], [-2.579, 12.18, 16.18], [-5.297, 12.182, 16.181], [-2.623, 10.631, 18.485], [-5.258, 10.632, 18.504], [-3.938, 8.327, 18.521], [-7.89, 10.656, 18.489], [-6.552, 8.339, 18.485], [-1.283, 12.926, 18.507], [-9.233, 8.336, 18.479], [-3.941, 12.913, 18.484], [-6.593, 12.926, 18.52], [-9.201, 9.874, 20.814], [-3.934, 9.874, 20.814], [-10.518, 7.593, 20.814], [-6.568, 9.874, 20.814], [-5.251, 7.593, 20.814], [-7.884, 12.155, 20.814], [-7.884, 7.593, 20.814], [-2.617, 12.155, 20.814], [-5.251, 12.155, 20.814], [-2.617, 10.634, 23.184], [-5.251, 10.634, 23.184], [-3.934, 8.354, 23.184], [-7.884, 10.634, 23.184], [-6.568, 8.354, 23.184], [-1.3, 12.915, 23.184], [-9.201, 8.354, 23.184], [-3.934, 12.915, 23.184], [-6.568, 12.915, 23.184]]}, "run_times": ["search of a film's placings with PET-MAD (72 atoms): 92 s on 16 vCPUs (AMD EPYC).", "r²SCAN+rVV10 relaxation of a slab, 5 runs (36 to 72 atoms): 40 to 422 s each on 16 vCPUs (AMD EPYC, Intel Xeon).", "r²SCAN+rVV10 levels of a slab (72 atoms): 60 s on 16 vCPUs (AMD EPYC)."]}